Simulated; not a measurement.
{"formula": "Ni2Pt9Zn", "space_group": "P4/mmm", "property": "magnetic ground state among collinear orders", "method": {"name": "r²SCAN", "program": "dft", "known_error": "On metals of V to Ni other than oxides and halides in our tests, it told rightly whether a magnet has a net moment or is an antiferromagnet in 82 of 96, made strong magnets' net moments 14% too large on average, and gave moments to 13 of 22 that have no magnetic order. Its competing phases and elements may have used any of our builds. Put on one zero, their energies agreed within 0.13 meV per atom in nine of ten, but about one magnetic run in fifty ended in another state."}, "notes": ["The moments are spins alone, and a site's is that within a sphere whose radius is about 0.4 of its atom's shortest bond.", "The values with spin–orbit coupling rest on a further run, with no atom moved and the spins started along c. All the others leave it out.", "Plain r²SCAN's moments in the antiferromagnetic metals that we tested were about right where the measured ones are large, but 1 to 2 μB too high where those are about 2 μB or less. Plain r²SCAN also gives moments, small or large, to many metals that have no magnetic order."], "caution": "Some of these results are doubtful; see the notes after them.", "structure": {"cell": {"a": 3.862, "c": 11.61}, "sites": [["Ni", "2g", 0, 0, 0.3359], ["Pt", "1c", 0.5, 0.5, 0], ["Pt", "2e", 0, 0.5, 0.5], ["Pt", "2h", 0.5, 0.5, 0.3342], ["Pt", "4i", 0, 0.5, 0.1695], ["Zn", "1a", 0, 0, 0]], "relaxed_in": "r²SCAN", "starting_structure": "a calculated one from the Alexandria database"}, "values": {"magnetic_order": "antiferromagnetic", "kind_of_order_is_decided_in_this_method": true, "net_moment_μB_per_formula_unit": 0.0, "site_moments_μB": {"Ni": [1.04, -1.04]}, "with_spin_orbit": {"sizes_of_spin_moments_μB": {"Ni": 1.0}}, "without_it_on_the_same_k_points": {"sizes_of_spin_moments_μB": {"Ni": 1.04}}, "list_of_orders": [{"order": "the ground state's order (spins opposed in all of the Ni–Ni pairs at 3.78 Å, all at 3.86 Å and none at 7.84 Å)", "energy_meV_per_magnetic_atom": -18.6}, {"order": "spins opposed in all of the Ni–Ni pairs at 3.78 Å, all at 3.86 Å and all at 7.84 Å", "energy_meV_per_magnetic_atom": -16.1}, {"order": "parallel spins", "energy_meV_per_magnetic_atom": 0}, {"order": "spins opposed in none of the Ni–Ni pairs at 3.78 Å, none at 3.86 Å and all at 7.84 Å", "energy_meV_per_magnetic_atom": 8.0}]}, "ground_state": {"method": "r²SCAN", "program": "dft", "energy_above_hull_meV_per_atom": 13}, "notes_on_the_results": {"notes": ["By their coarse meshes of k-points, the list's energies can be several meV off.", "Spins are opposed in all of the Ni–Ni pairs at 3.81 Å and in all at 3.86 Å.", "This is the lowest state found from 13 collinear starts. The list's distances and energies, per Ni, are from rougher runs with fewer k-points, on the structure relaxed from parallel spins. With the two compared states relaxed and with the full k-points, this state lies 17.7 meV per Ni below parallel spins. The list leaves out further states, from +9.9 up."]}}